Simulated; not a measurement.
{"series": "Loss of Me from MH2Me2 as a radical, in the gas", "what_changes": "the central atom, M", "about": "These values are gathered from the members' own records, and the series may have further members that aren't given here. A pair of members is compared in the methods that have both. The methods disagree on it if two put it in opposite orders, each by more than any stated margin, and it's otherwise too close to tell if one is within that margin. Signs are counted likewise. A percentage is null where the mean size is within the margin. Agreement between methods doesn't show that they're right.", "quantities": [{"quantity": "the reaction's enthalpy at 298 K, in kJ/mol", "methods_and_checks": ["Single points, in Gaussian bases, on PBE0-D3(BJ) structures, with shared vibrational and spin–orbit terms. CCSD(T) is in a triple-zeta basis, with MP2's correction to quadruple zeta. A member may never have been made. The check that follows covers only the members that are marked as within it. On 36 measured main-group bond enthalpies (nearly all to H, halogens or alkyls, and none of them to Ga or In), ωB97M-V is off by a mean of 10 kJ/mol (3.1%), and passes the marks that were set beforehand."], "members": [{"member": "SiH2Me2", "note": "It's within the check.", "ωB97M-V": 383.7, "PBE0-D3(BJ)": 364.2, "r²SCAN-D4": 347.4, "ωB97M(2)": 383.0, "CCSD(T)": 373.5}, {"member": "GeH2Me2", "note": "It's within the check.", "ωB97M-V": 329.4, "PBE0-D3(BJ)": 322.7, "r²SCAN-D4": 305.8, "ωB97M(2)": 336.8, "CCSD(T)": 331.8}, {"member": "SnH2Me2", "note": "It's within the check.", "ωB97M-V": 290.5, "PBE0-D3(BJ)": 282.3, "r²SCAN-D4": 264.2, "ωB97M(2)": 295.4, "CCSD(T)": 290.6}], "agreement": {"margin": 4.0, "all methods": {"on_each_member's_sign": {"agree": 3, "disagree": 0}, "on_each_pair's_order": {"agree": 3, "disagree": 0}}, "PBE0-D3(BJ) against ωB97M-V": {"on_each_member's_sign": {"agree": 3, "disagree": 0}, "on_each_pair's_order": {"agree": 3, "disagree": 0}, "mean_difference": -11.5, "mean_absolute_difference_as_percent_of_the_mean_size": 3.4, "mean_absolute_difference_in_changes_between_members_as_percent_of_their_mean_size": 13.7}, "r²SCAN-D4 against ωB97M-V": {"on_each_member's_sign": {"agree": 3, "disagree": 0}, "on_each_pair's_order": {"agree": 3, "disagree": 0}, "mean_difference": -28.7, "mean_absolute_difference_as_percent_of_the_mean_size": 8.6, "mean_absolute_difference_in_changes_between_members_as_percent_of_their_mean_size": 13.6}, "ωB97M(2) against ωB97M-V": {"on_each_member's_sign": {"agree": 3, "disagree": 0}, "on_each_pair's_order": {"agree": 3, "disagree": 0}, "mean_difference": 3.87, "mean_absolute_difference_as_percent_of_the_mean_size": 1.3, "mean_absolute_difference_in_changes_between_members_as_percent_of_their_mean_size": 8.7}, "CCSD(T) against ωB97M-V": {"on_each_member's_sign": {"agree": 3, "disagree": 0}, "on_each_pair's_order": {"agree": 3, "disagree": 0}, "mean_difference": -2.57, "mean_absolute_difference_as_percent_of_the_mean_size": 1.3, "mean_absolute_difference_in_changes_between_members_as_percent_of_their_mean_size": 13.5}}}, {"quantity": "the length of the bond that breaks, in Å", "methods_and_checks": ["Relaxed in PBE0-D3(BJ), in the DFT code. On 33 measured gas-phase bond lengths, PBE0-D3(BJ) is off by a mean of 0.009 Å (0.5%), and passes the marks that were set beforehand."], "members": [{"member": "SiH2Me2", "PBE0-D3(BJ)": 1.871}, {"member": "GeH2Me2", "PBE0-D3(BJ)": 1.948}, {"member": "SnH2Me2", "PBE0-D3(BJ)": 2.144}]}]}